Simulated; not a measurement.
{"formula": "C9H8O4S", "space_group": "P-1", "property": "point defect", "of": {"defect": "O vacancy", "site": ["O", "2i", 0.2356, 0.6136, 0.8922]}, "method": {"name": "HSE06 supercell at one k-point, with the atoms held where r²SCAN+rVV10 left them after a search in PBEsol, and corrected for its size", "program": "VASP 6.6.1, with our DFT code for the band gap and the permittivities, and pydefect 0.10.1 for the correction", "known_error": "Seven anion vacancies' levels were 0.5 eV from measured ones on average."}, "notes": ["Only the nearest neighbours are listed, so longer bonds may be left out.", "The remaining notes are on the crystal's structure and ground state.", "In a crystal of molecules, the gap in r²SCAN+rVV10 was typically 35 to 45% narrower than by G₀W₀ in our tests."], "caution": "Some of these results are doubtful; see the notes after them.", "structure": {"cell": {"a": 4.93, "b": 9.193, "c": 10.487, "alpha": 69.69, "beta": 80.23, "gamma": 78.25}, "sites": [["C", "2i", 0.0872, 0.4215, 0.276], ["C", "2i", 0.0892, 0.2974, 0.7901], ["C", "2i", 0.0874, 0.7147, 0.2957], ["C", "2i", 0.0865, 0.4475, 0.8001], ["C", "2i", 0.2469, 0.9794, 0.8264], ["C", "2i", 0.2593, 0.4361, 0.3607], ["C", "2i", 0.2587, 0.584, 0.369], ["C", "2i", 0.2612, 0.4692, 0.8898], ["C", "2i", 0.3555, 0.9956, 0.6797], ["H", "2i", 0.0314, 0.9586, 0.8485], ["H", "2i", 0.0823, 0.3081, 0.2672], ["H", "2i", 0.102, 0.8265, 0.3043], ["H", "2i", 0.3718, 0.8754, 0.8904], ["H", "2i", 0.3023, 0.9407, 0.5266], ["H", "2i", 0.3931, 0.3339, 0.4188], ["H", "2i", 0.3944, 0.6006, 0.4322], ["H", "2i", 0.3697, 0.6166, 0.9539], ["O", "2i", 0.2136, 0.933, 0.6228], ["O", "2i", 0.2356, 0.6136, 0.8922], ["O", "2i", 0.4204, 0.3594, 0.9597], ["O", "2i", 0.4394, 0.9419, 0.3789], ["S", "2i", 0.307, 0.1321, 0.884]], "relaxed_in": "r²SCAN+rVV10", "starting_structure": "a measured one from the Crystallography Open Database"}, "values": {"host_band_gap_eV": 3.33, "stable_charges": [0, -1], "transition_levels": [{"charges": "0/-1", "above_valence_band_eV": 3.23, "below_conduction_band_eV": 0.11}]}, "ground_state": {"method": "r²SCAN+rVV10", "program": "our DFT code", "energy_above_hull_meV_per_atom": 179, "magnetic_order": "none"}, "notes_on_the_results": {"notes": ["Charges from +2 to −2 were calculated, in a supercell of 88 atoms whose images lie 9.5 Å apart. There, at one mean-value k-point, away from Γ, VASP relaxed ten defect structures with PBEsol, and then, with r²SCAN+rVV10, the best at each charge that the defect held. A relaxation stops, often at its first step in the second functional, once it is predicted to gain under 4 meV more in the first or 8 meV in the second, and that gain is counted. One that runs out of steps may have up to 50 meV left. The size correction (after Kumagai and Oba) uses a static permittivity of 2.8 to 4.5 by axis. Of three sites it is on the one that is lowest at a charge of 0, by 0.21 and 0.26 eV in PBEsol. Its other charges were started only there, and on another site its levels may differ. Of the four sites that O has, only three were calculated.", "VASP then ran HSE06 on two of the defect's structures and on the perfect cell, with the atoms held. Those are the states that were stable in r²SCAN or might become so, and the hybrid hasn't tested any other charge. The valence-band top is the perfect cell's highest level, moved by r²SCAN's step from its k-point to the true top, and the gap of 3.3 eV is HSE06's by our DFT code.", "As the Fermi level rises through the gap, the defect's charge goes from 0 to −1. (0/−1) lies 3.23 eV above the valence-band top and 0.11 eV below the conduction-band bottom. No positive state was found to be stable in the gap.", "Counting from the valence-band top, the study from r²SCAN+rVV10's energies, in the same gap, has (0/−1) at 3.02 eV.", "At a charge of 0, one H atom nearby moves 1.0 Å, into the empty site, and then has 1 C at 1.10 Å. At a charge of −1, with one unpaired electron and 72% of the atoms' spin on four C and one O, one H atom nearby moves 1.0 Å, into the empty site, and then has 1 C at 1.10 Å.", "The level (0/−1) lies so near the conduction-band bottom that the charge −1 may not be stable. In the study in r²SCAN, the last electron at a charge of −1 is bound hardly more deeply, if at all, than one that traps itself in the perfect crystal, which gains 0.32 eV with its self-interaction avoided. So it may belong or pass to the host, and that charge may not be stable. HSE06 often makes so wide a gap too narrow, by a few tenths of an eV or, in the widest, by over 2 eV, so levels may lie further from one edge or both than is given, and one just inside the true gap may be missed.", "The remaining notes are on the crystal's structure and ground state.", "Its volume ends 7% smaller than in the measured structure from which it began. The calculation leaves out thermal and zero-point expansion."]}, "run_times": {"this_property": ["Our DFT code, r²SCAN single point, 2 runs (44 atoms): 6 s (24 k-points) and 16 s (96 k-points) on 16 vCPUs (AMD EPYC).", "Our DFT code, r²SCAN single point with band energies, 4 runs (44 atoms): from 10 s (54 k-points, bands at 4 k-points) to 16 s (24 k-points, bands at 46 k-points) on 16 vCPUs, summing to 53 s.", "Our DFT code, HSE06 single point with band energies (44 atoms, 30 k-points, bands at 2 k-points): 2.8 min on 32 vCPUs (Intel Xeon).", "Our DFT code, r²SCAN DFPT Γ-point phonons, permittivity and Born charges with their ground state (44 atoms, 36 k-points, further k-points of its own for the field's response): 2.4 min on 16 vCPUs (Intel Xeon).", "pydefect, finite-size charge corrections, 10 runs: 2 to 4 s each on 4 vCPUs, summing to 26 s.", "Its runs, timed or not, include those on the perfect crystal, and the semilocal search for the defect's structures."]}}